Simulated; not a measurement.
{"material": "amorphous Hf₀.₆Ti₀.₄O₂ on 4H-SiC", "family": "amorphous insulators on GaN and silicon carbide", "design": {"channel": "4H-SiC", "host": "Hf", "guest": "Ti", "share": 0.4, "nitrogen": 0}, "what": "one periodic stack of amorphous Hf₀.₆Ti₀.₄O₂ and 4H-SiC(0001), with two interfaces", "formula": "Hf18Ti12C120H24O72Si120", "method": "Quenched from the melt with the learned potential PET-MAD, and partly relaxed in r²SCAN with the channel's inner planes held. The barriers use this stack's line-up, HSE06 edges for the channel, and dielectric-dependent PBE0 edges for the vibrating glass. The channel is two mirrored halves, whose backs are capped with hydrogen and face each other across a gap.", "check_against_measurements": {"summary": "Barriers for holes were compared with 18 photoemission values from three groups, mostly of simple oxides on GaN. A change of insulator within one group's values was 0.63 eV off, against 1.03 eV for predicting no change, but among the metal oxides alone it was hardly better than predicting no change. Barriers for electrons failed the same check (1.6 eV off, no better than no change), and oxynitrides, the interface's own dipole and the other properties are unchecked.", "properties": {"barrier for holes": {"bar": "missed, with an error in a change of 0.63 eV, where 0.5 was allowed and predicting no change gives 1.03", "least_change_taken_as_resolved": "0.65 eV"}}, "failed": {"barrier for electrons": "an error in a change of 1.63 eV, against a bar of 0.50 and 1.60 for predicting no change"}}, "known_limit": "Against 12 measured cases on GaN and SiC, ten of this method's conduction edges were within about 0.8 eV, as often high as low. MgO's was about 3 eV too low, and that of an oxide of Al and Ti 1.5 eV too high. So a change in the barrier for electrons between insulators was no better than predicting none.", "caveats": ["By our own rule, a cell is partly crystallised if its cations' strongest Bragg peak is over half a perfect crystal's. Glassy ones have 0.15 to 0.4 of it, and some lie between.", "The hybrid's gaps of these glasses can miss those of real films by about 2 eV either way. Silica's is 9.9 eV against a measured 8.9 (Afanas'ev and Stesmans, 2000), and MgO's barriers on GaN are 2.3 eV for holes and 0.1 for electrons, against a measured 1.2 and 2.8 (Supardan and colleagues, 2019)."], "against_photoemission": "This very pair wasn't compared. In the check's HfO₂ on 4H-SiC, the insulator's conduction edge over the channel's valence edge is 0.23 eV above one group's measured value, and the barrier for holes is 0.57 eV above one group's measured value. This design may miss by another amount.", "quench_ps": 13.8, "partly_crystallised": false, "strongest_bragg_peak_of_the_cations": 0.318, "barriers_ev": {"electrons": -0.016, "holes": 2.212}, "r2scan_gap_at_one_k_point_ev": 1.765, "largest_force_left_ev_angstrom": 0.108, "structure_from_learned_potential": {"lattice_angstrom": [[9.228, 5.328, 0.0], [-9.228, 5.328, 0.0], [0.0, 0.0, 43.307]], "sites_fractional": [["Si", 0.9973, 0.4996, 0.6321], ["Si", 0.1636, 0.8318, 0.6319], ["Si", 0.9958, 0.9959, 0.6326], ["Si", 0.1607, 0.331, 0.6331], ["Si", 0.3298, 0.665, 0.6328], ["Si", 0.3303, 0.1686, 0.6335], ["Si", 0.4955, 0.496, 0.6344], ["Si", 0.6641, 0.8327, 0.6334], ["Si", 0.4973, 0.9993, 0.6344], ["Si", 0.6616, 0.3331, 0.6327], ["Si", 0.8316, 0.6675, 0.6332], ["Si", 0.8293, 0.165, 0.6328], ["C", 0.1646, 0.6664, 0.6179], ["C", 0.3314, 0.0009, 0.6195], ["C", 0.1626, 0.1645, 0.6188], ["C", 0.3299, 0.4975, 0.6191], ["C", 0.4977, 0.8332, 0.619], ["C", 0.4959, 0.3319, 0.618], ["C", 0.6629, 0.6647, 0.6196], ["C", 0.8312, 0.9991, 0.6184], ["C", 0.6635, 0.1661, 0.619], ["C", 0.8297, 0.4998, 0.6187], ["C", 0.9975, 0.8322, 0.6176], ["C", 0.9961, 0.3316, 0.618], ["Si", 0.1664, 0.6667, 0.5745], ["Si", 0.3333, 0.0005, 0.5752], ["Si", 0.1661, 0.1663, 0.5749], ["Si", 0.3329, 0.4994, 0.5752], ["Si", 0.4997, 0.8335, 0.5751], ["Si", 0.4991, 0.333, 0.5747], ["Si", 0.6658, 0.666, 0.5753], ["Si", 0.8331, 0.9999, 0.5748], ["Si", 0.6659, 0.1664, 0.5751], ["Si", 0.8325, 0.5, 0.5749], ["Si", 0.9995, 0.8332, 0.5744], ["Si", 0.9993, 0.3328, 0.5747], ["C", 0.1667, 0.5, 0.5602], ["C", 0.3333, 0.8333, 0.5602], ["C", 0.1667, 1.0, 0.5602], ["C", 0.3333, 0.3333, 0.5602], ["C", 0.5, 0.6667, 0.5602], ["C", 0.5, 0.1667, 0.5602], ["C", 0.6667, 0.5, 0.5602], ["C", 0.8333, 0.8333, 0.5602], ["C", 0.6667, 1.0, 0.5602], ["C", 0.8333, 0.3333, 0.5602], ["C", 0.0, 0.6667, 0.5602], ["C", 0.0, 0.1667, 0.5602], ["Si", 0.1667, 0.5, 0.5165], ["Si", 0.3333, 0.8333, 0.5165], ["Si", 0.1667, 1.0, 0.5165], ["Si", 0.3333, 0.3333, 0.5165], ["Si", 0.5, 0.6667, 0.5165], ["Si", 0.5, 0.1667, 0.5165], ["Si", 0.6667, 0.5, 0.5165], ["Si", 0.8333, 0.8333, 0.5165], ["Si", 0.6667, 1.0, 0.5165], ["Si", 0.8333, 0.3333, 0.5165], ["Si", 0.0, 0.6667, 0.5165], ["Si", 0.0, 0.1667, 0.5165], ["C", 0.1667, 0.6667, 0.5019], ["C", 0.3333, 0.0, 0.5019], ["C", 0.1667, 0.1667, 0.5019], ["C", 0.3333, 0.5, 0.5019], ["C", 0.5, 0.8333, 0.5019], ["C", 0.5, 0.3333, 0.5019], ["C", 0.6667, 0.6667, 0.5019], ["C", 0.8333, 0.0, 0.5019], ["C", 0.6667, 0.1667, 0.5019], ["C", 0.8333, 0.5, 0.5019], ["C", 0.0, 0.8333, 0.5019], ["C", 0.0, 0.3333, 0.5019], ["Si", 0.1667, 0.6667, 0.4584], ["Si", 0.3333, 0.0, 0.4584], ["Si", 0.1667, 0.1667, 0.4584], ["Si", 0.3333, 0.5, 0.4584], ["Si", 0.5, 0.8333, 0.4584], ["Si", 0.5, 0.3333, 0.4584], ["Si", 0.6667, 0.6667, 0.4584], ["Si", 0.8333, 0.0, 0.4584], ["Si", 0.6667, 0.1667, 0.4584], ["Si", 0.8333, 0.5, 0.4584], ["Si", 0.0, 0.8333, 0.4584], ["Si", 0.0, 0.3333, 0.4584], ["C", 1.0, 0.5, 0.444], ["C", 0.1667, 0.8333, 0.444], ["C", 0.0, 0.0, 0.444], ["C", 0.1667, 0.3333, 0.444], ["C", 0.3333, 0.6667, 0.444], ["C", 0.3333, 0.1667, 0.444], ["C", 0.5, 0.5, 0.444], ["C", 0.6667, 0.8333, 0.444], ["C", 0.5, 1.0, 0.444], ["C", 0.6667, 0.3333, 0.444], ["C", 0.8333, 0.6667, 0.444], ["C", 0.8333, 0.1667, 0.444], ["Si", 1.0, 0.5, 0.4002], ["Si", 0.1667, 0.8333, 0.4002], ["Si", 0.0, 0.0, 0.4002], ["Si", 0.1667, 0.3333, 0.4002], ["Si", 0.3333, 0.6667, 0.4002], ["Si", 0.3333, 0.1667, 0.4002], ["Si", 0.5, 0.5, 0.4002], ["Si", 0.6667, 0.8333, 0.4002], ["Si", 0.5, 1.0, 0.4002], ["Si", 0.6667, 0.3333, 0.4002], ["Si", 0.8333, 0.6667, 0.4002], ["Si", 0.8333, 0.1667, 0.4002], ["C", 0.1667, 0.6667, 0.3857], ["C", 0.3333, 0.0, 0.3857], ["C", 0.1667, 0.1667, 0.3857], ["C", 0.3333, 0.5, 0.3857], ["C", 0.5, 0.8333, 0.3857], ["C", 0.5, 0.3333, 0.3857], ["C", 0.6667, 0.6667, 0.3857], ["C", 0.8333, 0.0, 0.3857], ["C", 0.6667, 0.1667, 0.3857], ["C", 0.8333, 0.5, 0.3857], ["C", 0.0, 0.8333, 0.3857], ["C", 0.0, 0.3333, 0.3857], ["H", 0.1667, 0.6667, 0.361], ["H", 0.3333, 0.0, 0.361], ["H", 0.1667, 0.1667, 0.361], ["H", 0.3333, 0.5, 0.361], ["H", 0.5, 0.8333, 0.361], ["H", 0.5, 0.3333, 0.361], ["H", 0.6667, 0.6667, 0.361], ["H", 0.8333, 0.0, 0.361], ["H", 0.6667, 0.1667, 0.361], ["H", 0.8333, 0.5, 0.361], ["H", 0.0, 0.8333, 0.361], ["H", 0.0, 0.3333, 0.361], ["Si", 0.0001, 0.5021, 0.999], ["Si", 0.1679, 0.8379, 0.9993], ["Si", 0.9977, 0.0004, 0.0003], ["Si", 0.1687, 0.3319, 0.9972], ["Si", 0.3359, 0.6724, 0.9998], ["Si", 0.3406, 0.1711, 0.9983], ["Si", 0.5013, 0.5048, 0.9999], ["Si", 0.669, 0.8372, 0.0007], ["Si", 0.502, 0.0042, 0.0012], ["Si", 0.6697, 0.3403, 0.0012], ["Si", 0.8335, 0.6686, 0.9994], ["Si", 0.8315, 0.1667, 0.002], ["C", 0.1672, 0.6698, 0.0136], ["C", 0.3339, 0.0023, 0.0145], ["C", 0.1693, 0.167, 0.0129], ["C", 0.332, 0.5019, 0.0131], ["C", 0.5028, 0.8371, 0.0148], ["C", 0.5014, 0.338, 0.0146], ["C", 0.6688, 0.6703, 0.0147], ["C", 0.834, 0.0015, 0.0158], ["C", 0.6669, 0.1713, 0.0154], ["C", 0.8361, 0.5047, 0.0148], ["C", 0.0006, 0.8346, 0.0138], ["C", 0.0026, 0.3351, 0.0131], ["Si", 0.1666, 0.6673, 0.0577], ["Si", 0.333, 0.0004, 0.058], ["Si", 0.1674, 0.1669, 0.0573], ["Si", 0.3326, 0.4999, 0.0574], ["Si", 0.5005, 0.8338, 0.0583], ["Si", 0.4999, 0.334, 0.058], ["Si", 0.6672, 0.6672, 0.0582], ["Si", 0.8334, 0.9999, 0.0588], ["Si", 0.6664, 0.1674, 0.0586], ["Si", 0.8339, 0.501, 0.0582], ["Si", 0.0002, 0.8333, 0.0579], ["Si", 0.0012, 0.334, 0.0575], ["C", 0.1667, 0.5, 0.0725], ["C", 0.3333, 0.8333, 0.0725], ["C", 0.1667, 1.0, 0.0725], ["C", 0.3333, 0.3333, 0.0725], ["C", 0.5, 0.6667, 0.0725], ["C", 0.5, 0.1667, 0.0725], ["C", 0.6667, 0.5, 0.0725], ["C", 0.8333, 0.8333, 0.0725], ["C", 0.6667, 1.0, 0.0725], ["C", 0.8333, 0.3333, 0.0725], ["C", 0.0, 0.6667, 0.0725], ["C", 0.0, 0.1667, 0.0725], ["Si", 0.1667, 0.5, 0.1163], ["Si", 0.3333, 0.8333, 0.1163], ["Si", 0.1667, 1.0, 0.1163], ["Si", 0.3333, 0.3333, 0.1163], ["Si", 0.5, 0.6667, 0.1163], ["Si", 0.5, 0.1667, 0.1163], ["Si", 0.6667, 0.5, 0.1163], ["Si", 0.8333, 0.8333, 0.1163], ["Si", 0.6667, 1.0, 0.1163], ["Si", 0.8333, 0.3333, 0.1163], ["Si", 0.0, 0.6667, 0.1163], ["Si", 0.0, 0.1667, 0.1163], ["C", 0.1667, 0.6667, 0.1308], ["C", 0.3333, 0.0, 0.1308], ["C", 0.1667, 0.1667, 0.1308], ["C", 0.3333, 0.5, 0.1308], ["C", 0.5, 0.8333, 0.1308], ["C", 0.5, 0.3333, 0.1308], ["C", 0.6667, 0.6667, 0.1308], ["C", 0.8333, 0.0, 0.1308], ["C", 0.6667, 0.1667, 0.1308], ["C", 0.8333, 0.5, 0.1308], ["C", 0.0, 0.8333, 0.1308], ["C", 0.0, 0.3333, 0.1308], ["Si", 0.1667, 0.6667, 0.1744], ["Si", 0.3333, 0.0, 0.1744], ["Si", 0.1667, 0.1667, 0.1744], ["Si", 0.3333, 0.5, 0.1744], ["Si", 0.5, 0.8333, 0.1744], ["Si", 0.5, 0.3333, 0.1744], ["Si", 0.6667, 0.6667, 0.1744], ["Si", 0.8333, 0.0, 0.1744], ["Si", 0.6667, 0.1667, 0.1744], ["Si", 0.8333, 0.5, 0.1744], ["Si", 0.0, 0.8333, 0.1744], ["Si", 0.0, 0.3333, 0.1744], ["C", 1.0, 0.5, 0.1888], ["C", 0.1667, 0.8333, 0.1888], ["C", 0.0, 0.0, 0.1888], ["C", 0.1667, 0.3333, 0.1888], ["C", 0.3333, 0.6667, 0.1888], ["C", 0.3333, 0.1667, 0.1888], ["C", 0.5, 0.5, 0.1888], ["C", 0.6667, 0.8333, 0.1888], ["C", 0.5, 1.0, 0.1888], ["C", 0.6667, 0.3333, 0.1888], ["C", 0.8333, 0.6667, 0.1888], ["C", 0.8333, 0.1667, 0.1888], ["Si", 1.0, 0.5, 0.2326], ["Si", 0.1667, 0.8333, 0.2326], ["Si", 0.0, 0.0, 0.2326], ["Si", 0.1667, 0.3333, 0.2326], ["Si", 0.3333, 0.6667, 0.2326], ["Si", 0.3333, 0.1667, 0.2326], ["Si", 0.5, 0.5, 0.2326], ["Si", 0.6667, 0.8333, 0.2326], ["Si", 0.5, 1.0, 0.2326], ["Si", 0.6667, 0.3333, 0.2326], ["Si", 0.8333, 0.6667, 0.2326], ["Si", 0.8333, 0.1667, 0.2326], ["C", 0.1667, 0.6667, 0.2471], ["C", 0.3333, 0.0, 0.2471], ["C", 0.1667, 0.1667, 0.2471], ["C", 0.3333, 0.5, 0.2471], ["C", 0.5, 0.8333, 0.2471], ["C", 0.5, 0.3333, 0.2471], ["C", 0.6667, 0.6667, 0.2471], ["C", 0.8333, 0.0, 0.2471], ["C", 0.6667, 0.1667, 0.2471], ["C", 0.8333, 0.5, 0.2471], ["C", 0.0, 0.8333, 0.2471], ["C", 0.0, 0.3333, 0.2471], ["H", 0.1667, 0.6667, 0.2718], ["H", 0.3333, 0.0, 0.2718], ["H", 0.1667, 0.1667, 0.2718], ["H", 0.3333, 0.5, 0.2718], ["H", 0.5, 0.8333, 0.2718], ["H", 0.5, 0.3333, 0.2718], ["H", 0.6667, 0.6667, 0.2718], ["H", 0.8333, 0.0, 0.2718], ["H", 0.6667, 0.1667, 0.2718], ["H", 0.8333, 0.5, 0.2718], ["H", 0.0, 0.8333, 0.2718], ["H", 0.0, 0.3333, 0.2718], ["O", 0.922, 0.9287, 0.8058], ["O", 0.2393, 0.7215, 0.9055], ["Hf", 0.5974, 0.5712, 0.8152], ["Hf", 0.8141, 0.5083, 0.7488], ["O", 0.6414, 0.4971, 0.727], ["Hf", 0.0899, 0.6713, 0.8724], ["O", 0.1743, 0.3165, 0.9594], ["O", 0.7773, 0.6517, 0.7813], ["O", 0.9682, 0.3376, 0.8337], ["O", 0.9654, 0.1731, 0.9167], ["O", 0.3426, 0.166, 0.7906], ["O", 0.8308, 0.3641, 0.7253], ["O", 0.4394, 0.964, 0.7768], ["O", 0.6442, 0.333, 0.6706], ["Ti", 0.5187, 0.3444, 0.6971], ["O", 0.8098, 0.1401, 0.965], ["O", 0.6742, 0.8455, 0.6707], ["O", 0.4921, 0.477, 0.6719], ["O", 0.7393, 0.269, 0.9146], ["O", 0.7896, 0.3924, 0.7878], ["Ti", 0.8145, 0.3973, 0.8273], ["Hf", 0.653, 0.6655, 0.9339], ["O", 0.3444, 0.6995, 0.9623], ["Hf", 0.9707, 0.1459, 0.8106], ["Hf", 0.8505, 0.4848, 0.9285], ["O", 0.143, 0.054, 0.9141], ["O", 0.3566, 0.3607, 0.9075], ["O", 0.8296, 0.6681, 0.9608], ["Hf", 0.7201, 0.8673, 0.8703], ["O", 0.2141, 0.611, 0.8463], ["Ti", 0.81, 0.0226, 0.9353], ["O", 0.3708, 0.1802, 0.9611], ["O", 0.9617, 0.7076, 0.7327], ["O", 0.9831, 0.7094, 0.9106], ["O", 0.8509, 0.686, 0.6711], ["Ti", 0.2816, 0.2824, 0.774], ["Ti", 0.3064, 0.9858, 0.7995], ["O", 0.9354, 0.5968, 0.8341], ["O", 0.676, 0.8403, 0.962], ["O", 0.9963, 0.985, 0.6715], ["Ti", 0.0085, 0.8103, 0.6942], ["O", 0.7577, 0.7297, 0.8442], ["Hf", 0.598, 0.936, 0.7951], ["Hf", 0.9781, 0.8949, 0.7615], ["O", 0.1054, 0.9773, 0.7226], ["O", 0.47, 0.4703, 0.7783], ["Hf", 0.7785, 0.9883, 0.7036], ["O", 0.0742, 0.8501, 0.8559], ["Hf", 0.974, 0.3484, 0.7007], ["O", 0.2943, 0.8127, 0.7236], ["O", 0.9538, 0.4682, 0.8887], ["O", 0.4907, 0.2186, 0.8872], ["Ti", 0.3212, 0.8267, 0.9379], ["Ti", 0.017, 0.8824, 0.9297], ["Hf", 0.53, 0.054, 0.8684], ["O", 0.8925, 0.0709, 0.8543], ["Ti", 0.1749, 0.2479, 0.9199], ["O", 0.1419, 0.4879, 0.7257], ["Hf", 0.6058, 0.6509, 0.7483], ["O", 0.436, 0.9845, 0.9099], ["O", 0.1718, 0.848, 0.9602], ["O", 0.7948, 0.8452, 0.7345], ["O", 0.9744, 0.9851, 0.9627], ["O", 0.4968, 0.0078, 0.9633], ["O", 0.133, 0.3393, 0.8793], ["O", 0.1423, 0.3153, 0.671], ["O", 0.495, 0.001, 0.6721], ["O", 0.701, 0.0165, 0.8994], ["Hf", 0.5287, 0.1818, 0.9339], ["O", 0.6755, 0.3479, 0.9634], ["O", 0.1865, 0.3295, 0.808], ["O", 0.5888, 0.7487, 0.7891], ["O", 0.8385, 0.867, 0.9125], ["O", 0.5105, 0.5241, 0.9627], ["O", 0.4236, 0.4933, 0.8455], ["O", 0.1524, 0.8275, 0.6701], ["O", 0.7124, 0.2207, 0.852], ["O", 0.3041, 0.3034, 0.7313], ["O", 0.9723, 0.1597, 0.7176], ["O", 0.1076, 0.8524, 0.7916], ["Hf", 0.466, 0.0047, 0.7169], ["Ti", 0.9489, 0.7828, 0.8263], ["O", 0.5732, 0.691, 0.8949], ["O", 0.64, 0.4307, 0.8378], ["O", 0.7895, 0.0986, 0.7901], ["Ti", 0.2148, 0.4459, 0.8446], ["Hf", 0.8926, 0.247, 0.88], ["Hf", 0.1585, 0.1706, 0.7013], ["O", 0.3742, 0.9897, 0.8375], ["O", 0.9965, 0.4933, 0.6693], ["O", 0.3264, 0.184, 0.672], ["O", 0.5864, 0.9132, 0.8421], ["Hf", 0.5197, 0.4147, 0.8787], ["O", 0.6777, 0.5079, 0.9102], ["O", 0.9873, 0.5011, 0.9616], ["O", 0.3223, 0.6605, 0.6701], ["Ti", 0.2939, 0.6509, 0.7114], ["O", 0.8267, 0.1616, 0.671], ["O", 0.4807, 0.1928, 0.7231], ["O", 0.6373, 0.9956, 0.7311], ["O", 0.4585, 0.6675, 0.7273], ["O", 0.0843, 0.1218, 0.7709]]}, "structure_after_r2scan": {"lattice_angstrom": [[9.228, 5.328, 0.0], [-9.228, 5.328, 0.0], [0.0, 0.0, 43.307]], "sites_fractional": [["Si", 0.9981, 0.4978, 0.6321], ["Si", 0.1642, 0.8304, 0.6317], ["Si", 0.9966, 0.9952, 0.6325], ["Si", 0.162, 0.3301, 0.6329], ["Si", 0.3308, 0.6639, 0.6326], ["Si", 0.3313, 0.1675, 0.6332], ["Si", 0.4969, 0.4948, 0.6343], ["Si", 0.6646, 0.8316, 0.6333], ["Si", 0.4977, 0.9979, 0.6343], ["Si", 0.6631, 0.3318, 0.6323], ["Si", 0.8328, 0.6664, 0.633], ["Si", 0.8302, 0.1639, 0.6327], ["C", 0.1651, 0.665, 0.618], ["C", 0.3319, 0.9996, 0.6194], ["C", 0.1635, 0.1638, 0.6187], ["C", 0.3311, 0.4966, 0.6192], ["C", 0.4982, 0.832, 0.6189], ["C", 0.4973, 0.331, 0.6178], ["C", 0.6638, 0.6638, 0.6196], ["C", 0.8318, 0.9981, 0.6184], ["C", 0.6642, 0.1647, 0.619], ["C", 0.831, 0.4989, 0.6187], ["C", 0.9983, 0.8315, 0.6176], ["C", 0.997, 0.3305, 0.618], ["Si", 0.1664, 0.6664, 0.5746], ["Si", 0.3334, 0.0002, 0.5751], ["Si", 0.166, 0.1661, 0.5749], ["Si", 0.3331, 0.4992, 0.5752], ["Si", 0.4998, 0.8333, 0.5751], ["Si", 0.4993, 0.3329, 0.5747], ["Si", 0.6658, 0.6658, 0.5753], ["Si", 0.8333, 0.9998, 0.5748], ["Si", 0.6661, 0.1662, 0.575], ["Si", 0.8327, 0.4999, 0.5749], ["Si", 0.9995, 0.833, 0.5744], ["Si", 0.9994, 0.3326, 0.5746], ["C", 0.1667, 0.5, 0.5602], ["C", 0.3333, 0.8333, 0.5602], ["C", 0.1667, 1.0, 0.5602], ["C", 0.3333, 0.3333, 0.5602], ["C", 0.5, 0.6667, 0.5602], ["C", 0.5, 0.1667, 0.5602], ["C", 0.6667, 0.5, 0.5602], ["C", 0.8333, 0.8333, 0.5602], ["C", 0.6667, 1.0, 0.5602], ["C", 0.8333, 0.3333, 0.5602], ["C", 0.0, 0.6667, 0.5602], ["C", 0.0, 0.1667, 0.5602], ["Si", 0.1667, 0.5, 0.5165], ["Si", 0.3333, 0.8333, 0.5165], ["Si", 0.1667, 1.0, 0.5165], ["Si", 0.3333, 0.3333, 0.5165], ["Si", 0.5, 0.6667, 0.5165], ["Si", 0.5, 0.1667, 0.5165], ["Si", 0.6667, 0.5, 0.5165], ["Si", 0.8333, 0.8333, 0.5165], ["Si", 0.6667, 1.0, 0.5165], ["Si", 0.8333, 0.3333, 0.5165], ["Si", 0.0, 0.6667, 0.5165], ["Si", 0.0, 0.1667, 0.5165], ["C", 0.1667, 0.6667, 0.5019], ["C", 0.3333, 0.0, 0.5019], ["C", 0.1667, 0.1667, 0.5019], ["C", 0.3333, 0.5, 0.5019], ["C", 0.5, 0.8333, 0.5019], ["C", 0.5, 0.3333, 0.5019], ["C", 0.6667, 0.6667, 0.5019], ["C", 0.8333, 0.0, 0.5019], ["C", 0.6667, 0.1667, 0.5019], ["C", 0.8333, 0.5, 0.5019], ["C", 0.0, 0.8333, 0.5019], ["C", 0.0, 0.3333, 0.5019], ["Si", 0.1667, 0.6667, 0.4584], ["Si", 0.3333, 0.0, 0.4584], ["Si", 0.1667, 0.1667, 0.4584], ["Si", 0.3333, 0.5, 0.4584], ["Si", 0.5, 0.8333, 0.4584], ["Si", 0.5, 0.3333, 0.4584], ["Si", 0.6667, 0.6667, 0.4584], ["Si", 0.8333, 0.0, 0.4584], ["Si", 0.6667, 0.1667, 0.4584], ["Si", 0.8333, 0.5, 0.4584], ["Si", 0.0, 0.8333, 0.4584], ["Si", 0.0, 0.3333, 0.4584], ["C", 1.0, 0.5, 0.444], ["C", 0.1667, 0.8333, 0.444], ["C", 0.0, 0.0, 0.444], ["C", 0.1667, 0.3333, 0.444], ["C", 0.3333, 0.6667, 0.444], ["C", 0.3333, 0.1667, 0.444], ["C", 0.5, 0.5, 0.444], ["C", 0.6667, 0.8333, 0.444], ["C", 0.5, 1.0, 0.444], ["C", 0.6667, 0.3333, 0.444], ["C", 0.8333, 0.6667, 0.444], ["C", 0.8333, 0.1667, 0.444], ["Si", 1.0, 0.5, 0.4002], ["Si", 0.1667, 0.8333, 0.4002], ["Si", 0.0, 0.0, 0.4002], ["Si", 0.1667, 0.3333, 0.4002], ["Si", 0.3333, 0.6667, 0.4002], ["Si", 0.3333, 0.1667, 0.4002], ["Si", 0.5, 0.5, 0.4002], ["Si", 0.6667, 0.8333, 0.4002], ["Si", 0.5, 1.0, 0.4002], ["Si", 0.6667, 0.3333, 0.4002], ["Si", 0.8333, 0.6667, 0.4002], ["Si", 0.8333, 0.1667, 0.4002], ["C", 0.1667, 0.6667, 0.3857], ["C", 0.3333, 0.0, 0.3857], ["C", 0.1667, 0.1667, 0.3857], ["C", 0.3333, 0.5, 0.3857], ["C", 0.5, 0.8333, 0.3857], ["C", 0.5, 0.3333, 0.3857], ["C", 0.6667, 0.6667, 0.3857], ["C", 0.8333, 0.0, 0.3857], ["C", 0.6667, 0.1667, 0.3857], ["C", 0.8333, 0.5, 0.3857], ["C", 0.0, 0.8333, 0.3857], ["C", 0.0, 0.3333, 0.3857], ["H", 0.1667, 0.6667, 0.361], ["H", 0.3333, 0.0, 0.361], ["H", 0.1667, 0.1667, 0.361], ["H", 0.3333, 0.5, 0.361], ["H", 0.5, 0.8333, 0.361], ["H", 0.5, 0.3333, 0.361], ["H", 0.6667, 0.6667, 0.361], ["H", 0.8333, 0.0, 0.361], ["H", 0.6667, 0.1667, 0.361], ["H", 0.8333, 0.5, 0.361], ["H", 0.0, 0.8333, 0.361], ["H", 0.0, 0.3333, 0.361], ["Si", 0.0008, 0.5005, 0.9991], ["Si", 0.1688, 0.8365, 0.9996], ["Si", 0.9987, 0.9996, 0.0003], ["Si", 0.17, 0.331, 0.9972], ["Si", 0.3361, 0.6709, 0.9999], ["Si", 0.3415, 0.1698, 0.9983], ["Si", 0.5019, 0.5035, 0.9999], ["Si", 0.6693, 0.8356, 0.0006], ["Si", 0.5022, 0.0025, 0.0013], ["Si", 0.6704, 0.3388, 0.0011], ["Si", 0.8349, 0.6676, 0.9995], ["Si", 0.8321, 0.1651, 0.0017], ["C", 0.1675, 0.6685, 0.0137], ["C", 0.3345, 0.0012, 0.0145], ["C", 0.1702, 0.1661, 0.0128], ["C", 0.3328, 0.5009, 0.0131], ["C", 0.5033, 0.8357, 0.0147], ["C", 0.5022, 0.337, 0.0144], ["C", 0.6694, 0.669, 0.0145], ["C", 0.8346, 0.0003, 0.0156], ["C", 0.6678, 0.1699, 0.0152], ["C", 0.8366, 0.5033, 0.0147], ["C", 0.0015, 0.8339, 0.0138], ["C", 0.0032, 0.3336, 0.0128], ["Si", 0.1666, 0.6669, 0.0577], ["Si", 0.3331, 0.0002, 0.058], ["Si", 0.1676, 0.1666, 0.0573], ["Si", 0.3326, 0.4997, 0.0574], ["Si", 0.5007, 0.8336, 0.0582], ["Si", 0.5, 0.3338, 0.0579], ["Si", 0.6673, 0.667, 0.0581], ["Si", 0.8334, 0.9996, 0.0586], ["Si", 0.6666, 0.1672, 0.0585], ["Si", 0.8338, 0.5008, 0.0581], ["Si", 0.0003, 0.8332, 0.0579], ["Si", 0.0011, 0.3335, 0.0574], ["C", 0.1667, 0.5, 0.0725], ["C", 0.3333, 0.8333, 0.0725], ["C", 0.1667, 1.0, 0.0725], ["C", 0.3333, 0.3333, 0.0725], ["C", 0.5, 0.6667, 0.0725], ["C", 0.5, 0.1667, 0.0725], ["C", 0.6667, 0.5, 0.0725], ["C", 0.8333, 0.8333, 0.0725], ["C", 0.6667, 1.0, 0.0725], ["C", 0.8333, 0.3333, 0.0725], ["C", 0.0, 0.6667, 0.0725], ["C", 0.0, 0.1667, 0.0725], ["Si", 0.1667, 0.5, 0.1163], ["Si", 0.3333, 0.8333, 0.1163], ["Si", 0.1667, 1.0, 0.1163], ["Si", 0.3333, 0.3333, 0.1163], ["Si", 0.5, 0.6667, 0.1163], ["Si", 0.5, 0.1667, 0.1163], ["Si", 0.6667, 0.5, 0.1163], ["Si", 0.8333, 0.8333, 0.1163], ["Si", 0.6667, 1.0, 0.1163], ["Si", 0.8333, 0.3333, 0.1163], ["Si", 0.0, 0.6667, 0.1163], ["Si", 0.0, 0.1667, 0.1163], ["C", 0.1667, 0.6667, 0.1308], ["C", 0.3333, 0.0, 0.1308], ["C", 0.1667, 0.1667, 0.1308], ["C", 0.3333, 0.5, 0.1308], ["C", 0.5, 0.8333, 0.1308], ["C", 0.5, 0.3333, 0.1308], ["C", 0.6667, 0.6667, 0.1308], ["C", 0.8333, 0.0, 0.1308], ["C", 0.6667, 0.1667, 0.1308], ["C", 0.8333, 0.5, 0.1308], ["C", 0.0, 0.8333, 0.1308], ["C", 0.0, 0.3333, 0.1308], ["Si", 0.1667, 0.6667, 0.1744], ["Si", 0.3333, 0.0, 0.1744], ["Si", 0.1667, 0.1667, 0.1744], ["Si", 0.3333, 0.5, 0.1744], ["Si", 0.5, 0.8333, 0.1744], ["Si", 0.5, 0.3333, 0.1744], ["Si", 0.6667, 0.6667, 0.1744], ["Si", 0.8333, 0.0, 0.1744], ["Si", 0.6667, 0.1667, 0.1744], ["Si", 0.8333, 0.5, 0.1744], ["Si", 0.0, 0.8333, 0.1744], ["Si", 0.0, 0.3333, 0.1744], ["C", 1.0, 0.5, 0.1888], ["C", 0.1667, 0.8333, 0.1888], ["C", 0.0, 0.0, 0.1888], ["C", 0.1667, 0.3333, 0.1888], ["C", 0.3333, 0.6667, 0.1888], ["C", 0.3333, 0.1667, 0.1888], ["C", 0.5, 0.5, 0.1888], ["C", 0.6667, 0.8333, 0.1888], ["C", 0.5, 1.0, 0.1888], ["C", 0.6667, 0.3333, 0.1888], ["C", 0.8333, 0.6667, 0.1888], ["C", 0.8333, 0.1667, 0.1888], ["Si", 1.0, 0.5, 0.2326], ["Si", 0.1667, 0.8333, 0.2326], ["Si", 0.0, 0.0, 0.2326], ["Si", 0.1667, 0.3333, 0.2326], ["Si", 0.3333, 0.6667, 0.2326], ["Si", 0.3333, 0.1667, 0.2326], ["Si", 0.5, 0.5, 0.2326], ["Si", 0.6667, 0.8333, 0.2326], ["Si", 0.5, 1.0, 0.2326], ["Si", 0.6667, 0.3333, 0.2326], ["Si", 0.8333, 0.6667, 0.2326], ["Si", 0.8333, 0.1667, 0.2326], ["C", 0.1667, 0.6667, 0.2471], ["C", 0.3333, 0.0, 0.2471], ["C", 0.1667, 0.1667, 0.2471], ["C", 0.3333, 0.5, 0.2471], ["C", 0.5, 0.8333, 0.2471], ["C", 0.5, 0.3333, 0.2471], ["C", 0.6667, 0.6667, 0.2471], ["C", 0.8333, 0.0, 0.2471], ["C", 0.6667, 0.1667, 0.2471], ["C", 0.8333, 0.5, 0.2471], ["C", 0.0, 0.8333, 0.2471], ["C", 0.0, 0.3333, 0.2471], ["H", 0.1667, 0.6667, 0.2718], ["H", 0.3333, 0.0, 0.2718], ["H", 0.1667, 0.1667, 0.2718], ["H", 0.3333, 0.5, 0.2718], ["H", 0.5, 0.8333, 0.2718], ["H", 0.5, 0.3333, 0.2718], ["H", 0.6667, 0.6667, 0.2718], ["H", 0.8333, 0.0, 0.2718], ["H", 0.6667, 0.1667, 0.2718], ["H", 0.8333, 0.5, 0.2718], ["H", 0.0, 0.8333, 0.2718], ["H", 0.0, 0.3333, 0.2718], ["O", 0.9338, 0.926, 0.806], ["O", 0.2461, 0.7189, 0.9055], ["Hf", 0.6089, 0.5667, 0.8149], ["Hf", 0.8213, 0.5054, 0.7488], ["O", 0.6483, 0.4934, 0.7271], ["Hf", 0.0967, 0.6642, 0.8726], ["O", 0.1792, 0.3165, 0.9594], ["O", 0.7847, 0.6463, 0.7814], ["O", 0.9734, 0.332, 0.8336], ["O", 0.973, 0.1695, 0.9168], ["O", 0.3524, 0.1631, 0.79], ["O", 0.8348, 0.3608, 0.7251], ["O", 0.4485, 0.9605, 0.776], ["O", 0.649, 0.3312, 0.6704], ["Ti", 0.5252, 0.3435, 0.6967], ["O", 0.8115, 0.1374, 0.9646], ["O", 0.675, 0.8437, 0.6707], ["O", 0.4947, 0.4738, 0.6718], ["O", 0.7441, 0.2638, 0.9148], ["O", 0.7979, 0.3883, 0.7878], ["Ti", 0.8254, 0.392, 0.8273], ["Hf", 0.6563, 0.6613, 0.9343], ["O", 0.3441, 0.6961, 0.9624], ["Hf", 0.9783, 0.1419, 0.8109], ["Hf", 0.8543, 0.4793, 0.9284], ["O", 0.1461, 0.0475, 0.9141], ["O", 0.3627, 0.3532, 0.9069], ["O", 0.8342, 0.6687, 0.9608], ["Hf", 0.7281, 0.8623, 0.8706], ["O", 0.2208, 0.6049, 0.8466], ["Ti", 0.8175, 0.0194, 0.9358], ["O", 0.3712, 0.1759, 0.9609], ["O", 0.9693, 0.7042, 0.7324], ["O", 0.9886, 0.7054, 0.9105], ["O", 0.8528, 0.6847, 0.671], ["Ti", 0.2885, 0.2795, 0.7742], ["Ti", 0.3167, 0.9832, 0.7988], ["O", 0.9452, 0.592, 0.8338], ["O", 0.678, 0.8375, 0.9618], ["O", 0.9971, 0.9843, 0.6715], ["Ti", 0.0102, 0.8071, 0.6942], ["O", 0.7675, 0.7274, 0.8439], ["Hf", 0.603, 0.93, 0.796], ["Hf", 0.987, 0.8929, 0.7614], ["O", 0.1091, 0.9758, 0.7223], ["O", 0.4774, 0.4673, 0.7785], ["Hf", 0.7889, 0.9854, 0.7028], ["O", 0.0861, 0.8453, 0.8556], ["Hf", 0.9798, 0.347, 0.7005], ["O", 0.3015, 0.812, 0.7233], ["O", 0.96, 0.4626, 0.8889], ["O", 0.4996, 0.2155, 0.8869], ["Ti", 0.3238, 0.8245, 0.9382], ["Ti", 0.0204, 0.8764, 0.9301], ["Hf", 0.538, 0.0497, 0.8689], ["O", 0.9008, 0.0664, 0.8545], ["Ti", 0.1825, 0.244, 0.9205], ["O", 0.1473, 0.4876, 0.7256], ["Hf", 0.6114, 0.6478, 0.7479], ["O", 0.4403, 0.9807, 0.9099], ["O", 0.1729, 0.8449, 0.9602], ["O", 0.8026, 0.8405, 0.7344], ["O", 0.9767, 0.9844, 0.9625], ["O", 0.4975, 0.0048, 0.9633], ["O", 0.1413, 0.3334, 0.8792], ["O", 0.146, 0.3145, 0.6709], ["O", 0.4962, 0.9992, 0.6719], ["O", 0.709, 0.0119, 0.8994], ["Hf", 0.5313, 0.1784, 0.9341], ["O", 0.6777, 0.345, 0.9631], ["O", 0.1947, 0.325, 0.8088], ["O", 0.5985, 0.7464, 0.7888], ["O", 0.8435, 0.8619, 0.9126], ["O", 0.5118, 0.521, 0.9626], ["O", 0.4333, 0.4895, 0.8453], ["O", 0.1538, 0.8269, 0.67], ["O", 0.7195, 0.2146, 0.8522], ["O", 0.3078, 0.302, 0.7316], ["O", 0.9799, 0.1605, 0.7176], ["O", 0.118, 0.849, 0.7911], ["Hf", 0.4751, 0.0031, 0.7168], ["Ti", 0.9603, 0.7791, 0.8261], ["O", 0.5796, 0.6843, 0.8945], ["O", 0.6486, 0.4268, 0.8381], ["O", 0.7948, 0.0903, 0.7909], ["Ti", 0.2288, 0.443, 0.8453], ["Hf", 0.8992, 0.242, 0.8802], ["Hf", 0.1647, 0.1705, 0.701], ["O", 0.3868, 0.988, 0.8366], ["O", 0.9978, 0.4902, 0.6693], ["O", 0.3284, 0.1825, 0.6716], ["O", 0.5935, 0.9068, 0.8427], ["Hf", 0.5286, 0.4115, 0.8786], ["O", 0.6828, 0.5038, 0.9107], ["O", 0.9903, 0.4999, 0.9617], ["O", 0.3251, 0.659, 0.6699], ["Ti", 0.3002, 0.6497, 0.7112], ["O", 0.8309, 0.1599, 0.671], ["O", 0.4821, 0.1885, 0.7221], ["O", 0.6481, 0.9955, 0.7298], ["O", 0.4657, 0.6653, 0.7268], ["O", 0.091, 0.1195, 0.7711]]}, "definitions": "The barrier for holes is the channel's valence edge less the insulator's, and that for electrons is the insulator's conduction edge less the channel's. By our own rule, the glass's valence edge passes over one filled level for every 20 anions, which in oxides usually puts it 0.2 to 0.7 eV under the highest, and with nitrogen can put it further. Its conduction edge passes over up to as many empty levels that are spread over fewer than ten atoms.", "run_times": ["r²SCAN and HSE06 on the channel's crystal (8 atoms): 8 s on 16 vCPUs (Intel Xeon).", "melt, quench and vibrations of the glass with PET-MAD, 6 runs (105 atoms): 1,919 to 3,175 s each on 4 vCPUs (AMD EPYC).", "r²SCAN relaxation of the glass in the DFT code, 6 runs (105 atoms): 136 to 359 s each on 16 vCPUs (AMD EPYC).", "levels of the glass in the DFT code, once with HSE06 and twice with dielectric-dependent PBE0, 6 runs (105 atoms): 445 to 846 s each on 16 vCPUs (AMD EPYC, Intel Xeon).", "melt and quench of the insulator on the channel with PET-MAD, 10 runs (270 atoms): 903 to 2,953 s each on 16 vCPUs (AMD EPYC, Intel Xeon).", "r²SCAN relaxation of the stack in the DFT code, 10 runs (366 atoms): 216 to 554 s each on 16 vCPUs (AMD EPYC, Intel Xeon)."]}